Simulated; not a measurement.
{"formula": "Nb12Ga3Ge", "space_group": "Pmmm", "property": "relaxed structure and formation energy", "method": {"name": "r²SCAN", "program": "dft", "known_error": "On alloys and other crystals with few anions or none in our tests, it missed measured formation enthalpies by 0.05 eV per atom and volumes by 1.5% on average. Its competing phases and elements may have used any of our builds. Put on one zero, their energies agreed within 0.13 meV per atom in nine of ten, but about one magnetic run in fifty ended in another state."}, "notes": ["A learned potential took the relaxation's first steps, and DFT finished it. No distortion of lower symmetry was looked for, except any that an order of spins or orbitals brings, so the crystal may be unstable against one.", "The hull is built from a list of measured and predicted phases of these elements, in the same method. Most of those were relaxed by a learned potential and then loosely by DFT, which in a few left the potential's cell as it was.", "In our tests the cohesive energies of 22 transition metals missed by 0.4 eV per atom on average, and a compound carries its elements' errors in proportion.", "The states at the Fermi level are averaged over about 0.1 eV.", "A label such as Nb1 counts that element's sites, in the structure's order.", "The formation energy is relative to bcc Nb, α-Ga and diamond Ge.", "Our list of phases has no other structure of this formula, so none was compared.", "The relaxed crystal is itself among the listed phases, one from the Materials Project."], "structure": {"cell": {"a": 5.158, "b": 5.158, "c": 10.313}, "sites": [["Nb", "2i", 0.2505, 0, 0], ["Nb", "2j", 0.2523, 0, 0.5], ["Nb", "2r", 0, 0.5, 0.1237], ["Nb", "2r", 0, 0.5, 0.3753], ["Nb", "4v", 0.5, 0.2509, 0.2511], ["Ga", "1f", 0.5, 0.5, 0], ["Ga", "2q", 0, 0, 0.2505], ["Ge", "1h", 0.5, 0.5, 0.5]], "relaxed_in": "r²SCAN", "before_relaxation": {"source": "a calculated one from the Materials Project", "space_group": "Pmmm", "cell": {"a": 5.188, "b": 5.192, "c": 10.368}, "sites": [["Nb", "2i", 0.2509, 0, 0], ["Nb", "2j", 0.251, 0, 0.5], ["Nb", "2r", 0, 0.5, 0.1244], ["Nb", "2r", 0, 0.5, 0.3751], ["Nb", "4v", 0.5, 0.2504, 0.2502], ["Ga", "1f", 0.5, 0.5, 0], ["Ga", "2q", 0, 0, 0.2502], ["Ge", "1h", 0.5, 0.5, 0.5]]}}, "values": {"formation_energy_eV_per_atom": -0.258, "energy_above_hull_meV_per_atom": 50, "cohesive_energy_eV_per_atom": 5.86, "band_gap_eV": 0.0, "states_at_fermi_level_per_eV_per_atom": 1.57, "unenhanced_sommerfeld_coefficient_mJ_per_K2_per_mol_of_atoms": 3.7, "density_g_per_cm3": 8.45, "volume_Å3_per_atom": 17.15, "magnetic_order": "none", "dimensions_of_bonding": 3, "is_polar": false, "nearest_neighbours_Å": {"Nb–Nb": 2.55, "Nb–Ge": 2.87, "Nb–Ga": 2.88}, "neighbours": {"Nb1 and Nb3": "10 Nb (2 at 2.55 to 2.59 and 8 at 3.15 to 3.17 Å) and 4 Ga at 2.88 to 2.89 Å", "Nb2 and Nb4": "10 Nb (2 at 2.56 to 2.60 and 8 at 3.15 to 3.16 Å), 2 Ge at 2.88 Å and 2 Ga at 2.88 Å", "Nb5": "10 Nb (2 at 2.57 to 2.59 and 8 at 3.15 to 3.17 Å), 1 Ge at 2.87 Å and 3 Ga at 2.89 Å", "Ga1 and Ga2": "12 Nb at 2.88 to 2.89 Å [icosahedron]", "Ge": "12 Nb (4 at 2.87 and 8 at 2.88 Å) [icosahedron]"}, "lowest_mixture_of_other_formulas": [{"formula": "Nb5Ga2Ge", "space_group": "I4/mcm", "share_of_atoms": 0.5, "formation_energy_eV_per_atom": -0.477, "structure_is_from": "Alexandria"}, {"formula": "Nb", "share_of_atoms": 0.344}, {"formula": "Nb3Ga2", "space_group": "P4/mbm", "share_of_atoms": 0.156, "formation_energy_eV_per_atom": -0.449, "structure_is_from": "the Materials Project"}], "energy_above_that_mixture_meV_per_atom": 50}, "notes_on_the_results": {"notes": ["No lower state came from starting with parallel or opposed spins."]}, "run_times": {"relaxation_and_ground_state": ["The learned potential PET-MAD, first guess at the structure, which DFT may not use (16 atoms): 13 s on 4 vCPUs (AMD EPYC).", "r²SCAN single point, 2 runs (16 atoms): 33 s (144 k-points, light settings) and 35 s (48 k-points, spin-polarised) on 4 vCPUs (Intel Xeon).", "r²SCAN single point, 13 runs (16 atoms): from 10 s (320 k-points) to 52 s (144 k-points, spin-polarised, light settings) on 16 vCPUs, summing to 6.0 min.", "r²SCAN relaxation (16 atoms, 144 k-points, 6 steps): 21 s on 16 vCPUs (Intel Xeon).", "r²SCAN single point with band energies (16 atoms, 180 k-points, bands at 170 k-points): 20 s on 16 vCPUs (Intel Xeon).", "Together these used 1.9 vCPU-hours."]}}